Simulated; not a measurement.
{"formula": "Sr2Au3InGa4", "space_group": "P-4m2", "property": "orbital make-up of the electronic states", "method": {"name": "r²SCAN, with Löwdin's projections of the states", "program": "our DFT code", "known_error": "In our tests on 61 crystals, our DFT code and VASP agreed within 0.05 eV on a centre and 1 point on a share nine times in ten, but another choice of orbitals often changes a share by 10 to 60% of itself, and typically moves a centre by 0.1 eV, or by 0.3 for an early metal's d and 0.7 for a metal's p."}, "notes": ["Our DFT code projects the states on free atoms' orbitals, made orthogonal by Löwdin's method, and our own script averages over energy, so counts and shares are approximate.", "A shell's centre is the mean energy of the middle 80% of its filled states, over all its element's atoms, and its marks are the means around their 10% and 90% points. Its count includes its share of the bonds, so a formally empty shell has one too.", "Energies are from the Fermi level, and states are counted down to −12 eV, or −17 for In 5s, In 5p, Ga 4s and Ga 4p. A shell may have gaps between its marks, so its centre is a mean and needn't be a level. Weight in a distant band can pull a mark far out, and the centre too.", "Densities of states are of both spins, and are converged to about 5%, except beside narrow peaks and in dips. Those at the Fermi level are averaged over about 0.1 eV, so beside a steep edge they take in its tail.", "The rest of the states lies in shells that aren't named, such as most elements' outer s, or in no orbital, as between the atoms. Most metals' empty p shells aren't projected on, so their neighbours' counts and shares take in part of that weight.", "The empty d shell of Sr is projected on for the shares, and not for the counts.", "The d shell of Sr is wide enough to take in part of the neighbours' states, so its weight at the Fermi level can be too high.", "These states are calculated without spin–orbit coupling, which would split Au 5d and In 5p."], "structure": {"cell": {"a": 4.452, "c": 11.048}, "sites": [["Sr", "2g", 0, 0.5, 0.2564], ["Au", "1a", 0, 0, 0], ["Au", "2g", 0, 0.5, 0.6246], ["In", "1b", 0.5, 0.5, 0], ["Ga", "1c", 0.5, 0.5, 0.5], ["Ga", "1d", 0, 0, 0.5], ["Ga", "2g", 0, 0.5, 0.8559]], "relaxed_in": "r²SCAN", "starting_structure": "a calculated one from the Alexandria database"}, "values": {"filled_shells": {"Au 5d": {"electrons_per_atom": 9.6, "centre_eV": -5.07, "lower_mark_eV": -6.1, "upper_mark_eV": -3.8}, "In 5s": {"electrons_per_atom": 1.1, "centre_eV": -6.06, "lower_mark_eV": -9.2, "upper_mark_eV": -2.0}, "In 5p": {"electrons_per_atom": 2.3, "centre_eV": -3.54, "lower_mark_eV": -7.8, "upper_mark_eV": -0.7}, "Ga 4s": {"electrons_per_atom": 1.3, "centre_eV": -6.3, "lower_mark_eV": -9.1, "upper_mark_eV": -1.7}, "Ga 4p": {"electrons_per_atom": 2.5, "centre_eV": -2.89, "lower_mark_eV": -6.8, "upper_mark_eV": -0.4}}, "states_at_the_fermi_level_per_eV_per_atom": 0.39, "mean_states_per_eV_per_atom_in_ranges_from_the_fermi_level": {"−1.5 to 0 eV": 0.42, "−0.3 to 0 eV": 0.41, "0 to 0.3 eV": 0.37, "0 to 1.5 eV": 0.32}, "shares_at_the_fermi_level_percent": {"Ga 4p": 48, "Sr 4d": 23, "Au 5d": 8, "In 5p": 6, "Ga 4s": 5, "In 5s": 1, "the rest": 9}, "states_at_the_fermi_level_per_eV_per_atom_of_its_element": {"Sr 4d": 0.45, "Au 5d": 0.1, "In 5s": 0.033, "In 5p": 0.24, "Ga 4s": 0.052, "Ga 4p": 0.47}}, "ground_state": {"method": "r²SCAN", "program": "our DFT code", "energy_above_hull_meV_per_atom": 9, "magnetic_order": "none"}, "notes_on_the_results": {"notes": ["Within 1.5 eV of the Fermi level the density of states, per eV and atom and averaged over about 0.1 eV, is highest (0.50) at −0.60 eV. Within 1.5 eV of the Fermi level it is lowest (0.25) at the upper end of that range."]}, "run_times": {"this_property": ["Our DFT code, r²SCAN single point with density of states, 2 runs (10 atoms, 256 k-points, 1,350-point k-mesh for the density of states): 37 to 46 s each on 16 vCPUs (AMD EPYC).", "Of these, the runs added for the analysis of the shells (methods run: r²SCAN) used 9.9 vCPU-minutes.", "Of these, the runs added for the analysis of the Fermi level (methods run: r²SCAN) used 12 vCPU-minutes.", "A calculation may also rest on runs that weren't added for it."]}}